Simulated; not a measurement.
{"formula": "Mg4Mo2O9", "space_group": "C2/c", "property": "infrared spectrum", "method": {"name": "r²SCAN+U (U = 2.7 eV on Mo), from the harmonic vibrations at Γ and the Born charges, with those charges from Berry phases, and with the electronic permittivity in HSE06", "program": "dft", "known_error": "In our tests of r²SCAN on 200 measured infrared and Raman lines of 41 crystals, half of the frequencies were within 1.6% and nine in ten within 7%, soft ones worst, but no intensity was compared with a measurement; none of those tests was on a magnet."}, "notes": ["In our tests HSE06's electronic permittivity was 5% below the measured one in MnO, and 7 to 25% below PBEsol+U's in four oxides.", "By symmetry, the optical modes are 22Ag + 23Bg, seen in Raman spectra alone; and 21Au + 21Bu, seen in infrared spectra alone.", "Only a few kinds of bond are examined in naming a mode's motion, so it may also stretch others.", "The lines are at their harmonic, transverse frequencies. Stability away from Γ wasn't calculated. Intensities are areas, averaged over directions and for a mole of the formula as it's written. A relative one has the largest as 100, and is null where symmetry forbids the line. Brackets give the direction of the field that is absorbed. Only the main shares of the kinetic energy are given.", "The remaining notes are on the crystal's structure and ground state.", "The gap in r²SCAN+U may be too narrow, but a U on Mo or W can also open a gap in a crystal that is really a metal.", "r²SCAN+U can choose the wrong magnetic order, or give one to a crystal that really has none.", "A U can give moments to a compound with one d electron that really has none, as it does the metal SrVO₃, and VO₂, whose ions really pair."], "caution": "Some of these results are doubtful; see the notes after them.", "structure": {"cell": {"a": 8.921, "b": 5.126, "c": 13.959, "beta": 90.92}, "sites": [["Mg", "8f", 0.1617, 0.0063, 0.4821], ["Mg", "8f", 0.1657, 0.0009, 0.6895], ["Mo", "8f", 0.0011, 0.4944, 0.644], ["O", "4e", 0, 0.7945, 0.25], ["O", "8f", 0.0233, 0.1686, 0.082], ["O", "8f", 0.1429, 0.3561, 0.2488], ["O", "8f", 0.1661, 0.3187, 0.5863], ["O", "8f", 0.1669, 0.3619, 0.9134]], "relaxed_in": "r²SCAN+U (U = 2.7 eV on Mo)", "starting_structure": "a calculated one from the Alexandria database"}, "values": {"infrared_active_lines": 42, "strongest_line_cm-1": 591, "its_intensity_km_per_mol": 1736, "total_intensity_km_per_mol": 13484, "highest_polar_longitudinal_frequency_cm-1": 843, "lines": [{"frequency_cm-1": 80, "symmetry": "Bu (⊥ b)", "relative_intensity": 4, "raman_active": false, "kinetic_energy": "Mo 39%, O 38%, Mg 23%"}, {"frequency_cm-1": 86, "symmetry": "Au (∥ b)", "relative_intensity": 0, "raman_active": false, "kinetic_energy": "Mo 56%, O 26%, Mg 19%"}, {"frequency_cm-1": 95, "symmetry": "Bg", "relative_intensity": null, "raman_active": true, "kinetic_energy": "Mo 48%, O 34%, Mg 18%"}, {"frequency_cm-1": 95, "symmetry": "Ag", "relative_intensity": null, "raman_active": true, "kinetic_energy": "Mo 49%, O 32%, Mg 19%"}, {"frequency_cm-1": 144, "symmetry": "Ag", "relative_intensity": null, "raman_active": true, "kinetic_energy": "Mo 76%, O 18%"}, {"frequency_cm-1": 145, "symmetry": "Bg", "relative_intensity": null, "raman_active": true, "kinetic_energy": "Mo 71%, O 24%"}, {"frequency_cm-1": 160, "symmetry": "Bg", "relative_intensity": null, "raman_active": true, "kinetic_energy": "Mo 63%, O 30%"}, {"frequency_cm-1": 196, "symmetry": "Au (∥ b)", "relative_intensity": 0, "raman_active": false, "kinetic_energy": "Mg 50%, O 44%"}, {"frequency_cm-1": 205, "symmetry": "Bg", "relative_intensity": null, "raman_active": true, "kinetic_energy": "O 66%, Mg 18%, Mo 15%"}, {"frequency_cm-1": 206, "symmetry": "Bu (⊥ b)", "relative_intensity": 1, "raman_active": false, "kinetic_energy": "Mg 45%, O 33%, Mo 21%"}, {"frequency_cm-1": 213, "symmetry": "Bu (⊥ b)", "relative_intensity": 1, "raman_active": false, "kinetic_energy": "Mg 39%, O 32%, Mo 29%"}, {"frequency_cm-1": 214, "symmetry": "Au (∥ b)", "relative_intensity": 5, "raman_active": false, "kinetic_energy": "O 43%, Mg 36%, Mo 21%"}, {"frequency_cm-1": 217, "symmetry": "Ag", "relative_intensity": null, "raman_active": true, "kinetic_energy": "Mg 65%, O 22%"}, {"frequency_cm-1": 227, "symmetry": "Au (∥ b)", "relative_intensity": 0, "raman_active": false, "kinetic_energy": "O 44%, Mg 41%"}, {"frequency_cm-1": 228, "symmetry": "Bg", "relative_intensity": null, "raman_active": true, "kinetic_energy": "Mg 75%, O 17%"}, {"frequency_cm-1": 243, "symmetry": "Ag", "relative_intensity": null, "raman_active": true, "kinetic_energy": "O 54%, Mg 40%"}, {"frequency_cm-1": 247, "symmetry": "Bu (⊥ b)", "relative_intensity": 2, "raman_active": false, "kinetic_energy": "Mg 39%, O 35%, Mo 26%"}, {"frequency_cm-1": 247, "symmetry": "Bg", "relative_intensity": null, "raman_active": true, "kinetic_energy": "O 76%, Mg 23%"}, {"frequency_cm-1": 250, "symmetry": "Au (∥ b)", "relative_intensity": 3, "raman_active": false, "kinetic_energy": "Mo 48%, Mg 38%"}, {"frequency_cm-1": 266, "symmetry": "Ag", "relative_intensity": null, "raman_active": true, "kinetic_energy": "O 91%"}, {"frequency_cm-1": 267, "symmetry": "Bg", "relative_intensity": null, "raman_active": true, "kinetic_energy": "Mg 75%, O 24%"}, {"frequency_cm-1": 268, "symmetry": "Bu (⊥ b)", "relative_intensity": 96, "raman_active": false, "kinetic_energy": "O 73%, Mg 22%"}, {"frequency_cm-1": 270, "symmetry": "Ag", "relative_intensity": null, "raman_active": true, "kinetic_energy": "O 41%, Mg 32%, Mo 27%"}, {"frequency_cm-1": 285, "symmetry": "Ag", "relative_intensity": null, "raman_active": true, "kinetic_energy": "O 53%, Mo 29%, Mg 17%"}, {"frequency_cm-1": 288, "symmetry": "Bu (⊥ b)", "relative_intensity": 14, "raman_active": false, "kinetic_energy": "Mg 59%, O 40%"}, {"frequency_cm-1": 295, "symmetry": "Bg", "relative_intensity": null, "raman_active": true, "kinetic_energy": "O 65%, Mg 28%"}, {"frequency_cm-1": 302, "symmetry": "Bu (⊥ b)", "relative_intensity": 40, "raman_active": false, "kinetic_energy": "O 57%, Mg 41%"}, {"frequency_cm-1": 303, "symmetry": "Au (∥ b)", "relative_intensity": 12, "raman_active": false, "kinetic_energy": "O 59%, Mg 41%"}, {"frequency_cm-1": 306, "symmetry": "Ag", "relative_intensity": null, "raman_active": true, "kinetic_energy": "O 48%, Mg 46%"}, {"frequency_cm-1": 308, "symmetry": "Au (∥ b)", "relative_intensity": 16, "raman_active": false, "kinetic_energy": "O 69%, Mg 26%"}, {"frequency_cm-1": 311, "symmetry": "Bg", "relative_intensity": null, "raman_active": true, "kinetic_energy": "O 55%, Mg 43%"}, {"frequency_cm-1": 321, "symmetry": "Bg", "relative_intensity": null, "raman_active": true, "kinetic_energy": "Mg 51%, O 33%, Mo 16%"}, {"frequency_cm-1": 325, "symmetry": "Bu (⊥ b)", "relative_intensity": 3, "raman_active": false, "kinetic_energy": "Mg 49%, O 41%"}, {"frequency_cm-1": 326, "symmetry": "Ag", "relative_intensity": null, "raman_active": true, "kinetic_energy": "Mg 56%, O 40%"}, {"frequency_cm-1": 334, "symmetry": "Au (∥ b)", "relative_intensity": 13, "raman_active": false, "kinetic_energy": "O 70%, Mg 26%"}, {"frequency_cm-1": 334, "symmetry": "Ag", "relative_intensity": null, "raman_active": true, "kinetic_energy": "Mg 71%, Mo 16%"}, {"frequency_cm-1": 335, "symmetry": "Bu (⊥ b)", "relative_intensity": 16, "raman_active": false, "kinetic_energy": "O 74%, Mg 17%"}, {"frequency_cm-1": 340, "symmetry": "Au (∥ b)", "relative_intensity": 2, "raman_active": false, "kinetic_energy": "Mg 73%, O 15%"}, {"frequency_cm-1": 351, "symmetry": "Bg", "relative_intensity": null, "raman_active": true, "kinetic_energy": "O 70%, Mg 18%"}, {"frequency_cm-1": 351, "symmetry": "Bu (⊥ b)", "relative_intensity": 3, "raman_active": false, "kinetic_energy": "O 44%, Mg 38%, Mo 18%"}, {"frequency_cm-1": 356, "symmetry": "Ag", "relative_intensity": null, "raman_active": true, "kinetic_energy": "O 48%, Mg 44%"}, {"frequency_cm-1": 366, "symmetry": "Bg", "relative_intensity": null, "raman_active": true, "kinetic_energy": "Mg 87%"}, {"frequency_cm-1": 369, "symmetry": "Au (∥ b)", "relative_intensity": 0, "raman_active": false, "kinetic_energy": "Mg 48%, O 37%"}, {"frequency_cm-1": 371, "symmetry": "Bu (⊥ b)", "relative_intensity": 17, "raman_active": false, "kinetic_energy": "Mg 73%, O 23%"}, {"frequency_cm-1": 372, "symmetry": "Au (∥ b)", "relative_intensity": 12, "raman_active": false, "kinetic_energy": "Mg 56%, O 33%"}, {"frequency_cm-1": 372, "symmetry": "Ag", "relative_intensity": null, "raman_active": true, "kinetic_energy": "Mg 86%"}, {"frequency_cm-1": 375, "symmetry": "Bg", "relative_intensity": null, "raman_active": true, "kinetic_energy": "O 70%, Mg 30%"}, {"frequency_cm-1": 379, "symmetry": "Ag", "relative_intensity": null, "raman_active": true, "kinetic_energy": "O 75%, Mg 19%"}, {"frequency_cm-1": 379, "symmetry": "Bu (⊥ b)", "relative_intensity": 21, "raman_active": false, "kinetic_energy": "O 59%, Mg 31%"}, {"frequency_cm-1": 401, "symmetry": "Bg", "relative_intensity": null, "raman_active": true, "kinetic_energy": "O 61%, Mg 32%"}, {"frequency_cm-1": 402, "symmetry": "Au (∥ b)", "relative_intensity": 26, "raman_active": false, "kinetic_energy": "O 61%, Mg 21%, Mo 18%"}, {"frequency_cm-1": 404, "symmetry": "Au (∥ b)", "relative_intensity": 9, "raman_active": false, "kinetic_energy": "O 69%, Mg 27%"}, {"frequency_cm-1": 411, "symmetry": "Bu (⊥ b)", "relative_intensity": 10, "raman_active": false, "kinetic_energy": "O 84%"}, {"frequency_cm-1": 415, "symmetry": "Bg", "relative_intensity": null, "raman_active": true, "kinetic_energy": "O 87%"}, {"frequency_cm-1": 418, "symmetry": "Ag", "relative_intensity": null, "raman_active": true, "kinetic_energy": "O 74%"}, {"frequency_cm-1": 426, "symmetry": "Bg", "relative_intensity": null, "raman_active": true, "kinetic_energy": "O 49%, Mg 46%"}, {"frequency_cm-1": 429, "symmetry": "Ag", "relative_intensity": null, "raman_active": true, "kinetic_energy": "O 54%, Mg 43%"}, {"frequency_cm-1": 439, "symmetry": "Bu (⊥ b)", "relative_intensity": 42, "raman_active": false, "kinetic_energy": "O 72%, Mg 26%"}, {"frequency_cm-1": 440, "symmetry": "Au (∥ b)", "relative_intensity": 5, "raman_active": false, "kinetic_energy": "O 75%, Mg 25%"}, {"frequency_cm-1": 446, "symmetry": "Bu (⊥ b)", "relative_intensity": 25, "raman_active": false, "kinetic_energy": "O 93%"}, {"frequency_cm-1": 459, "symmetry": "Ag", "relative_intensity": null, "raman_active": true, "kinetic_energy": "O 82%, Mg 16%"}, {"frequency_cm-1": 464, "symmetry": "Bg", "relative_intensity": null, "raman_active": true, "kinetic_energy": "O 95%"}, {"frequency_cm-1": 469, "symmetry": "Bu (⊥ b)", "relative_intensity": 41, "raman_active": false, "kinetic_energy": "O 93%", "motion": "stretches Mo–O"}, {"frequency_cm-1": 477, "symmetry": "Bg", "relative_intensity": null, "raman_active": true, "kinetic_energy": "O 87%"}, {"frequency_cm-1": 485, "symmetry": "Au (∥ b)", "relative_intensity": 47, "raman_active": false, "kinetic_energy": "O 80%", "motion": "stretches Mo–O"}, {"frequency_cm-1": 491, "symmetry": "Ag", "relative_intensity": null, "raman_active": true, "kinetic_energy": "O 87%", "motion": "stretches Mo–O"}, {"frequency_cm-1": 498, "symmetry": "Au (∥ b)", "relative_intensity": 27, "raman_active": false, "kinetic_energy": "O 76%, Mg 20%"}, {"frequency_cm-1": 563, "symmetry": "Bu (⊥ b)", "relative_intensity": 2, "raman_active": false, "kinetic_energy": "O 92%"}, {"frequency_cm-1": 563, "symmetry": "Bg", "relative_intensity": null, "raman_active": true, "kinetic_energy": "O 92%"}, {"frequency_cm-1": 573, "symmetry": "Ag", "relative_intensity": null, "raman_active": true, "kinetic_energy": "O 95%"}, {"frequency_cm-1": 573, "symmetry": "Au (∥ b)", "relative_intensity": 1, "raman_active": false, "kinetic_energy": "O 96%"}, {"frequency_cm-1": 575, "symmetry": "Bu (⊥ b)", "relative_intensity": 15, "raman_active": false, "kinetic_energy": "O 90%", "motion": "stretches Mo–O"}, {"frequency_cm-1": 581, "symmetry": "Au (∥ b)", "relative_intensity": 36, "raman_active": false, "kinetic_energy": "O 90%", "motion": "stretches Mo–O"}, {"frequency_cm-1": 591, "symmetry": "Bu (⊥ b)", "relative_intensity": 100, "raman_active": false, "kinetic_energy": "O 83%", "motion": "stretches Mo–O"}, {"frequency_cm-1": 606, "symmetry": "Ag", "relative_intensity": null, "raman_active": true, "kinetic_energy": "O 93%", "motion": "stretches Mo–O"}, {"frequency_cm-1": 613, "symmetry": "Au (∥ b)", "relative_intensity": 6, "raman_active": false, "kinetic_energy": "O 91%", "motion": "stretches Mo–O"}, {"frequency_cm-1": 632, "symmetry": "Au (∥ b)", "relative_intensity": 24, "raman_active": false, "kinetic_energy": "O 83%", "motion": "stretches Mo–O"}, {"frequency_cm-1": 638, "symmetry": "Bg", "relative_intensity": null, "raman_active": true, "kinetic_energy": "O 93%", "motion": "stretches Mo–O"}, {"frequency_cm-1": 642, "symmetry": "Bu (⊥ b)", "relative_intensity": 39, "raman_active": false, "kinetic_energy": "O 80%", "motion": "stretches Mo–O"}, {"frequency_cm-1": 643, "symmetry": "Ag", "relative_intensity": null, "raman_active": true, "kinetic_energy": "O 92%", "motion": "stretches Mo–O"}, {"frequency_cm-1": 658, "symmetry": "Bg", "relative_intensity": null, "raman_active": true, "kinetic_energy": "O 89%", "motion": "stretches Mo–O"}, {"frequency_cm-1": 666, "symmetry": "Ag", "relative_intensity": null, "raman_active": true, "kinetic_energy": "O 88%", "motion": "stretches Mo–O"}, {"frequency_cm-1": 674, "symmetry": "Bg", "relative_intensity": null, "raman_active": true, "kinetic_energy": "O 84%", "motion": "stretches Mo–O"}, {"frequency_cm-1": 736, "symmetry": "Bu (⊥ b)", "relative_intensity": 38, "raman_active": false, "kinetic_energy": "O 96%", "motion": "stretches Mo–O"}, {"frequency_cm-1": 787, "symmetry": "Au (∥ b)", "relative_intensity": 2, "raman_active": false, "kinetic_energy": "O 91%", "motion": "stretches Mo–O"}, {"frequency_cm-1": 809, "symmetry": "Ag", "relative_intensity": null, "raman_active": true, "kinetic_energy": "O 93%", "motion": "stretches Mo–O"}, {"frequency_cm-1": 810, "symmetry": "Bg", "relative_intensity": null, "raman_active": true, "kinetic_energy": "O 91%", "motion": "stretches Mo–O"}]}, "ground_state": {"method": "r²SCAN+U", "program": "dft", "energy_above_hull_meV_per_atom": 41, "magnetic_order": "ferromagnetic"}, "notes_on_the_results": {"notes": ["The second strongest line, at 268 cm⁻¹, is 96% as strong as the strongest, so a small error could make them change places.", "The Born charges, as means over directions and each element's atoms, are 2.34 for Mg, 4.98 for Mo and −2.15 for O. A line's dipole needn't follow from the mean Born charges, since their principal values run from 1.41 to 2.95 for Mg and from −3.95 to −1.13 for O.", "The remaining notes are on the crystal's structure and ground state.", "A U works against bonds between atoms of Mo or W, and favours moments in their place: in our tests with r²SCAN, it removed the pairs of MoO₂'s measured structure, and took the real La₂Mo₂O₇ from 9 to 67 meV per atom above the hull. Here such atoms have moments and lie near enough to bond, so those moments, the structure and any gap may be false, and the crystal may seem more stable than it is."]}, "run_times": {"this_property": ["r²SCAN+U finite-difference Γ-point phonons with their ground state (30 atoms, 48 k-points, spin-polarised): 54 min on 16 vCPUs (AMD EPYC).", "r²SCAN+U single point with Berry-phase polarisation, 46 runs (30 atoms, 108 k-points, spin-polarised): 2.2 to 6.4 min each on 16 vCPUs (AMD EPYC), summing to 3.7 h.", "HSE06 single point (30 atoms, 16 k-points, spin-polarised): 3.7 min on 16 vCPUs (AMD EPYC).", "HSE06 DFPT permittivity and Born charges with their ground state (30 atoms, 16 k-points, spin-polarised): 40 min on 32 vCPUs (AMD EPYC).", "Together these used 96 vCPU-hours."]}}